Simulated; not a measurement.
{"formula": "Ti3V3Pt2", "space_group": "R32", "property": "plasma frequency and Fermi velocity", "method": {"name": "r²SCAN", "program": "The DFT code and BoltzTraP2 26.3.1", "known_error": "In our tests on 28 metals, its plasma frequencies missed the measured ones by 13% in the median and were mostly too high, most of all in the magnets Fe and FeSn, at 1.7 and 2.6 times the measured."}, "notes": ["BoltzTraP2 interpolated the bands from 666 irreducible k-points. The sums over the Fermi surface are at 300 K, without spin–orbit coupling, averaged over magnetic domains. The plasma frequency is Drude's, unscreened. All electrons are taken to have one mean free path λ, which isn't calculated. Correlations that make electrons heavier are left out.", "These are the figures of the magnetic order that is given, and can change much with that order."], "caution": "The crystal's structure or ground state is in some doubt; see the notes after the results.", "values": {"plasma_frequency_eV": 2.06, "rms_fermi_velocity_1e5_m_per_s": 1.83, "resistivity_times_mean_free_path_1e-16_ohm_m2": 22.8, "lowest_plasma_frequency_eV": 2.03, "highest_plasma_frequency_eV": 2.08, "resistivity_times_mean_free_path_along_best_axis_1e-16_ohm_m2": 22.4, "resistivity_times_mean_free_path_along_worst_axis_1e-16_ohm_m2": 23.5}, "structure": {"cell": {"a": 6.936, "c": 8.501}, "sites": [["Ti", "9d", 0.2516, 0, 0], ["V", "9e", 0.752, 0, 0.5], ["Pt", "6c", 0, 0, 0.25]], "relaxed_in": "r²SCAN", "starting_structure": "a calculated one from the Open Quantum Materials Database"}, "ground_state": {"method": "r²SCAN", "program": "dft", "energy_above_hull_meV_per_atom": 0, "magnetic_order": "antiferromagnetic"}, "notes_on_the_results": {"notes": ["The plasma frequency is 2.08 eV in the ab plane and 2.03 along c, with a root mean square of 2.06. On their own k-mesh, these sums have 0.72 states per eV and atom at the Fermi level.", "The resistivity times λ is 22.4 × 10⁻¹⁶ Ω m² in the ab plane and 23.5 along c, with a harmonic mean of 22.8.", "The remaining notes are on the crystal's structure and ground state.", "Only some starts reach its moments, and DFT often gives such a metal moments that the real one lacks, so this one's may not be real.", "In its magnetic order, a distortion strains the crystal by up to 0.4%, which is averaged out in the structure that is given."]}, "run_times": {"this_property": ["r²SCAN single point with band energies, 6 runs (16 atoms, 432 k-points, spin-polarised): from 82 s (bands at 93 k-points) to 2.5 min (bands at 320 k-points) on 16 vCPUs (AMD EPYC), summing to 12 min.", "BoltzTraP2, band interpolation and Boltzmann transport, 3 runs (16 atoms, 22 bands): from 6 s (93 irreducible k-points) to 7 s (666 irreducible k-points) on 4 vCPUs (AMD EPYC), summing to 19 s.", "Together these used 3.3 vCPU-hours."]}}